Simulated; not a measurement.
{"formula": "C13H13ClN2O3", "space_group": "P2_1", "property": "effective masses", "method": {"name": "r²SCAN+rVV10 without spin–orbit coupling or phonons, as the bare bands' conductivity masses, averaged over each edge's carriers at 300 K", "program": "The DFT code and BoltzTraP2 26.3.1"}, "notes": ["A carrier's mass is the harmonic mean over directions.", "The distance to the next band is the least at one k-point, among the states within 0.1 eV of the edge.", "A density-of-states mass gives the effective density of states at 300 K, and can lie under the conductivity mass where a band isn't parabolic.", "Values are capped at 50 mₑ. A heavier mass is only rough, and the interpolation's noise can make it far too light.", "Coordinates of k are in the reciprocal axes of the conventional cell.", "The remaining notes are on the crystal's structure and ground state.", "In a crystal of molecules, the gap in r²SCAN+rVV10 was typically 35 to 45% narrower than by G₀W₀ in our tests."], "structure": {"cell": {"a": 8.833, "b": 5.685, "c": 12.327, "beta": 87.14}, "sites": [["C", "2a", -0.0034, 0.0132, 0.2067], ["C", "2a", 0.0367, 0.8509, 0.1269], ["C", "2a", 0.0611, 1, 0.3074], ["C", "2a", 0.1423, 0.6748, 0.1466], ["C", "2a", 0.1651, 0.8272, 0.3286], ["C", "2a", 0.207, 0.6622, 0.2486], ["C", "2a", 0.2683, 0.1129, 0.7204], ["C", "2a", 0.2918, 0.9864, 0.9165], ["C", "2a", 0.2996, 0.2627, 0.6354], ["C", "2a", 0.3173, 0.4738, 0.2726], ["C", "2a", 0.3288, 0.1474, 0.8232], ["C", "2a", 0.3957, 0.4577, 0.6499], ["C", "2a", 0.4217, 0.3375, 0.833], ["H", "2a", -0.0156, 0.8582, 0.0494], ["H", "2a", 0.0863, 0.6477, 0.809], ["H", "2a", 0.1702, 0.9531, 0.9247], ["H", "2a", 0.2145, 0.8156, 0.407], ["H", "2a", 0.1926, 0.9658, 0.7084], ["H", "2a", 0.251, 0.239, 0.5572], ["H", "2a", 0.253, 0.4101, 0.1017], ["H", "2a", 0.3481, 0.8162, 0.9058], ["H", "2a", 0.3254, 0.062, 0.9931], ["H", "2a", 0.3962, 0.5893, 0.4966], ["H", "2a", 0.475, 0.3814, 0.9076], ["H", "2a", 0.4711, 0.1248, 0.2374], ["H", "2a", 0.5029, 0.7506, 0.591], ["O", "2a", 0.1795, 0.5198, 0.0674], ["O", "2a", 0.3519, 0.3271, 0.1963], ["O", "2a", 0.3712, 0.4652, 0.3644], ["N", "2a", 0.4315, 0.6151, 0.5732], ["N", "2a", 0.4533, 0.4857, 0.749], ["Cl", "2a", 0.0071, 0.2013, 0.4088]], "relaxed_in": "r²SCAN+rVV10", "starting_structure": "a measured one from the Crystallography Open Database"}, "values": {"electron_mass_mₑ": 4.2, "electron_masses_by_direction_mₑ": {"along b": 2.2, "along a": 4.0, "normal to the ab plane": "over 50"}, "electron_density_of_states_mass_mₑ": 6.6, "effective_density_of_conduction_states_at_300_K_per_cm3": 4.3e+20, "conduction_bottom_at": "zone-boundary point k = (0, 0.5, 0.5)", "distance_to_the_next_conduction_band_eV": 0.0, "hole_mass_mₑ": 5.7, "hole_masses_by_direction_mₑ": {"at 16° from the normal to the ab plane": 3.0, "along b": 9.5, "at 16° from a": 11}, "hole_density_of_states_mass_mₑ": 4.8, "effective_density_of_valence_states_at_300_K_per_cm3": 2.6e+20, "valence_top_at": "Γ", "distance_to_the_next_valence_band_eV": 0.05}, "ground_state": {"method": "r²SCAN+rVV10", "program": "dft", "energy_above_hull_meV_per_atom": 201, "magnetic_order": "none"}, "notes_on_the_results": {"notes": ["Electrons, whose edge lies at the zone-boundary point k = (0, 0.5, 0.5): 2.17 mₑ along b, 4.03 along a and 230 normal to the ab plane, with a harmonic mean of 4.20. Their density-of-states mass, with all bands and valleys, is 6.64 mₑ. Two bands meet at the edge, to within 5 meV.", "The remaining notes are on the crystal's structure and ground state.", "Its volume ends 6% smaller than in the measured structure from which it began. The calculation leaves out thermal and zero-point expansion."], "on_the_method": {"known_error": "We have no test on crystals of molecules or on bands as narrow as its electrons' and holes', whose masses depend strongly on the functional, and whose real carriers often hop as small polarons."}}, "run_times": {"this_property": ["r²SCAN+rVV10 single point with band energies, 6 runs (64 atoms, 18 k-points): from 11 s (bands at 1 k-point) to 4.2 min (bands at 320 k-points) on 16 vCPUs, summing to 7.5 min.", "BoltzTraP2, band interpolation and Boltzmann transport (64 atoms, 8 bands, 279 irreducible k-points): 4 s on 4 vCPUs (Intel Xeon).", "Together these used 2.0 vCPU-hours."]}}